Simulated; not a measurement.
{"formula": "ZnO", "space_group": "P6_3mc", "property": "quasiparticle band gap", "method": {"name": "G₀W₀ from r²SCAN with the DFT code's correction for the incomplete basis and the self-energy's off-diagonal terms, without phonons or spin–orbit coupling, but for the values that name the coupling", "program": "The DFT code, with the basis correction and the off-diagonal terms from", "known_error": "In our tests on 8 compounds of Zn, G₀W₀ from r²SCAN with the basis correction and the self-energy's diagonal alone missed 4 measured band gaps by 0.3 eV on average (by 11% in the median) and by 0.6 at worst, and was too wide in 3 and too narrow in 1. It lay from 0.13 eV below to 1.20 eV above the 4 measured optical gaps, which excitons can lower, and differed from them by 18% in the median. Spin–orbit coupling was included in those tests. This record also has the off-diagonal terms, which usually narrow the gaps of Zn's oxides. With them and with spin–orbit coupling, in 3 compounds of Zn, G₀W₀ from r²SCAN missed 3 measured band gaps by 0.2 eV on average (by 9% in the median) and by 0.3 at worst, and was too wide in 2 and too narrow in 1."}, "notes": ["For the gap with spin–orbit coupling, each band edge is moved as the coupling moves it in r²SCAN.", "Excitons absorb light below this gap: by some tens of meV in a covalent semiconductor, by up to several tenths of an eV in an oxide, and by 1 to 4 eV where molecular ions or separate groups, such as NO₂⁻ or VO₄³⁻, hold them.", "The remaining notes are on the crystal's structure and ground state.", "A crystal with this formula and space group has been made, but this one began from another, predicted structure, and needn't have the same arrangement of atoms."], "values": {"band_gap_eV": 3.04, "gap_type": "direct", "valence_top_at": "Γ", "conduction_bottom_at": "Γ", "least_direct_gap_eV": 3.04, "numerical_error_eV": 0.27, "quasiparticle_weight_at_valence_top": 0.75, "quasiparticle_weight_at_conduction_bottom": 0.82, "gap_between_the_same_states_in_r²SCAN_eV": 1.18, "gap_between_the_same_states_with_bare_exchange_eV": 11.0, "band_gap_with_spin_orbit_eV": 3.02, "least_direct_gap_with_spin_orbit_eV": 3.02}, "measured": ["Measured on ZnO (phase not stated): band gap 3.44 eV (direct, extrapolated to 0 K).", "Measured on ZnO (wurtzite, P63mc): band gap 3.2 eV.", "Measured on ZnO (phase not stated): band gap 3.2 eV (probably optical gap).", "Measured on ZnO (wurtzite, P63mc): band gap 3.37 eV (bulk).", "Measured on ZnO (wurtzite, P63mc): band gap 3.37 eV.", "Measured on ZnO (hexagonal, P63mc): band gap 3.35 eV."], "structure": {"cell": {"a": 3.226, "c": 10.473}, "sites": [["Zn", "2a", 0, 0, 0], ["Zn", "2b", "1/3", "2/3", 0.2502], ["O", "2a", 0, 0, 0.1887], ["O", "2b", "1/3", "2/3", 0.4385]], "relaxed_in": "r²SCAN", "starting_structure": "a calculated one from the Open Quantum Materials Database"}, "ground_state": {"method": "r²SCAN", "program": "dft", "energy_above_hull_meV_per_atom": 0, "band_gap_eV": 1.18, "magnetic_order": "none"}, "notes_on_the_results": {"notes": ["On 192 k-points, with the screening and the empty bands cut off at 100 eV, G₀W₀'s gap is an unconverged 2.45 eV between the two states that form the edges with the basis correction, but before the bands mix. Extrapolating the mesh, from 98 and 192 points, changes that by +0.04 eV. The DFT code's own correction for the incomplete basis, taken from two further runs on that finer mesh, one without it and one with it and with the program's own choice of bands and screening cutoff, changes it by +0.67 eV. The self-energy's off-diagonal terms, which let the bands mix, are from one more run on that mesh, and change the gap by −0.12 eV. The numerical error is about ±0.27 eV, mostly from the basis. The basis's share of that error isn't measured for this crystal, but is taken as 40% of the correction, and at least 0.25 eV. That of the mixing isn't estimated, and is left out.", "G₀W₀ more than doubles r²SCAN's gap, so it depends more than usual on that start. In our tests on 14 such crystals (with an extrapolated basis), a start from HSE06 gave 0.1 to 1.3 eV more, with a median of 0.45.", "Where r²SCAN mixes Zn's filled 3d levels into the valence top, the off-diagonal terms can undo part of that and raise the top, though no second code has checked by how much.", "The weights Z, the gaps between the same states and any remark on the bands' order are for the states before they mix.", "The compact d levels of Zn converge very slowly with the basis in GW, so where they form a band edge, the gap rests on the DFT code's correction for that basis, and may be off by a few tenths of an eV. Its accuracy isn't established for Zn, where the error may be larger.", "The quasiparticle equation is linearised, but for the off-diagonal terms' effect, which is the difference between its roots with and without them. The weights Z are from the runs without the basis correction.", "The DFT code gives the quasiparticle levels and their correction for the basis, and our own scripts extrapolate them in k-points and interpolate them onto a denser mesh of k-points."]}, "run_times": {"this_property": ["G₀W₀@r²SCAN quasiparticle energies with their ground state (8 atoms, 98 k-points, 250 bands, 100 eV screening cutoff): 81 s on 4 vCPUs (Intel Xeon).", "G₀W₀@r²SCAN quasiparticle energies with their ground state (8 atoms, 192 k-points, 250 bands, 100 eV screening cutoff): 23 s on 16 vCPUs (AMD EPYC).", "r²SCAN single point with band energies (8 atoms, 147 k-points, bands at 34 k-points): 7 s on 4 vCPUs (AMD EPYC).", "G₀W₀@r²SCAN quasiparticle energies without the basis correction, with their ground state (8 atoms, 192 k-points, 250 bands, 100 eV screening cutoff): 3.3 min on 4 vCPUs (Intel Xeon).", "G₀W₀@r²SCAN quasiparticle energies with the basis correction, with their ground state (8 atoms, 192 k-points, 176 bands, 100 eV screening cutoff): 3.2 min on 4 vCPUs (Intel Xeon).", "G₀W₀@r²SCAN quasiparticle energies with the basis correction and off-diagonal terms, with their ground state (8 atoms, 192 k-points, 176 bands, 100 eV screening cutoff): 1.9 min on 4 vCPUs (Intel Xeon).", "r²SCAN+SOC single point with band energies (8 atoms, 147 k-points, with a search for the band edges over many further k-points): 7 s on 16 vCPUs (AMD EPYC).", "Together these used 48 vCPU-minutes."]}}